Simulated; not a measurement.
{"step": "Ir(hfac)* + H* → Ir* + Hhfac*", "abbreviations": {"Hhfac": "hexafluoroacetylacetone (enol), C5H2O2F6", "hfac": "hexafluoroacetylacetonate, C5HO2F6"}, "face": "Ir(111)", "about": "Part of a network of reactions for the thermal atomic layer deposition of Ir on itself. The slab was cut from the crystal at rev-vdW-DF2's lattice (a = 3.859 Å), and is 11.1 Å thick, with its lowest 67% of atoms held. In rev-vdW-DF2's tests of this slab with Cl, CO and an adatom, a finer k-mesh than the energies' moved an energy of adsorption by up to 0.02 eV (1.0%), a wider cell (where the site was the same) by 0.05 eV (2.3%), and more held layers by 0.06 eV (2.9%), where the percentages are of those energies' mean size.", "method": "Plane-wave PAW DFT in our DFT code. rev-vdW-DF2 made the structures and vibrations, from starts that learned potentials proposed, and r²SCAN+rVV10, optB88-vdW and RPBE are single points on those structures. optB88-vdW is close kin to rev-vdW-DF2, so their agreement shows little, and RPBE has no dispersion, so it binds large fragments too weakly. A star marks what is adsorbed. Each fragment is alone in its cell on a clean face, where a film that grows is crowded and rough. Energies are electronic, with no zero-point energy unless they say so. The slab is Ir150, with its lowest 100 atoms held, in a cell of 1.61 nm² by 32.5 Å, with a dipole correction. Its k-mesh is 2×2 shifted for structures and 3×3 shifted for energies, which are extrapolated from a Gaussian smearing of 0.2 eV. Each energy had a search for lower electronic states. rev-vdW-DF2's also tested for a magnet, and the other methods have spin only where it found one. Wavenumbers are with the slab held still, so by the reduced mass the stretch of a bond to one of its atoms is too low, by up to about half where that atom is much the lighter. Reactants and products are each at their lowest found, and apart, from runs that aren't among those timed here. Atoms count as bonded within 1.22 times the sum of their covalent radii plus 0.1 Å, and hollows of different stacking aren't told apart.", "search": "The learned potential PET-MAD began 64 scans, and refined the lowest. Another learned potential climbed from 32 copies of the lowest tops. DFT tried 3 of the lowest paths, and a lower one may exist. Moves between sites and conformers are taken to be faster than the step. One calculator jumped between all these structures, which is the likely cause of any warning on its trajectory's energy.", "known_errors": ["Against 15 barriers of small molecules on Ru, Rh, Ir and NiAl, derived from measurements (three are those of functionals that match molecular beams, one of them RPBE), the mean absolute error was 0.41 eV (46% of the mean size) in rev-vdW-DF2, 0.50 (55%) in r²SCAN+rVV10, 0.35 (39%) in optB88-vdW and 0.16 (18%) in RPBE. On average rev-vdW-DF2 put the 7 from the gas 0.56 eV (77%) too low, the 5 splittings on the surface 0.29 eV (31%) too low and the 3 recombinations 0.28 eV (22%) too high. In rev-vdW-DF2, 29 differences between them of over 0.2 eV (0.87 on average) were 58% off, and 86% had the right sign. So rev-vdW-DF2 missed our pass mark (0.2 eV and 25%, with differences under 50% off and 85% right in sign). RPBE met it. Trends between faces are barely tested. No measured case had a halogen, a precursor or a large ligand, or was on Mo or a silicide.", "In all 26 whole reactions that were checked against tabulated enthalpies (of metal halides, carbonyls and RuO₄), all four methods put the way from the gaseous precursor to the film too far uphill, by a mean 1.6 to 1.9 eV a molecule (47% to 57% of the mean size). Their spread doesn't show this error, and how it's shared among the steps is unknown.", "A random 162 steps were searched again on PET-MAD alone, about three times as hard and from another seed. In rev-vdW-DF2 its top was over 0.1 eV lower (about 14% of a typical barrier) in 24, and that much higher in 11. Only 10 of the lower ones were converged saddles that lead to the products, and those were at most 0.5 eV lower.", "As a test of the program alone, VASP made r²SCAN+rVV10 single points on the same structures for 1099 steps of smaller fragments without spin. Its barriers differed from our DFT code's by a mean 0.004 eV (0.6% of their mean size), and by at most 0.03."], "outcome": "On the lowest proposed path DFT couldn't converge this step's saddle, so the barrier is only an estimate, which may be too high or too low. The top is no stationary point: DFT relaxed it with its reacting coordinates held where PET-MAD's path was highest, and with springs on any other bond within the adsorbate that was about to part. ", "reaction_energy_eV": {"rev-vdW-DF2": 0.43, "r²SCAN+rVV10": 0.2, "optB88-vdW": 0.52, "RPBE": 1.83, "range": "1.63 eV, 219% of their mean size (0.32 eV without RPBE)", "signs": "agree"}, "in_rev-vdW-DF2": {"apart": {"Ir(hfac)*": "Ir to 3 Ir", "H*": "H to 1 Ir", "Ir*": "Ir to 3 Ir", "Hhfac*": "O to 1 Ir; C to 1 Ir (×3)"}, "at_the_top": {"bonds_to_the_slab_Å": {"Ir1–Ir(s)": [2.42, 2.44, 2.54], "O2–Ir(s)": [2.13], "C3–Ir(s)": [2.19], "C4–Ir(s)": [2.14], "C6–Ir(s)": [2.14], "O7–Ir(s)": [2.25]}, "own_bonds_Å": {"Ir1–O2": 2.26, "O2–C3": 1.37, "C3–C4": 1.45, "C4–C6": 1.49, "C6–O7": 1.46, "C6–C8": 1.53, "C8–F9": 1.36, "C8–F10": 1.36, "C8–F11": 1.34, "C3–C12": 1.54, "C12–F13": 1.35, "C12–F14": 1.35, "C12–F15": 1.36}, "bader_charge_e": -0.64, "bader_charges_e": {"Ir1": 0.13, "O2": -1.0, "C3": 0.53, "C4": -0.07, "C6": 0.34, "O7": -0.98, "C8": 1.75, "F9": -0.61, "F10": -0.63, "F11": -0.64, "C12": 1.75, "F13": -0.64, "F14": -0.64, "F15": -0.61}, "work_function_eV": {"clean": 5.75, "with_it": 5.49}, "d_band_centre_of_the_bonded_atoms_when_clean_eV": -2.13, "largest_move_of_a_slab_atom_Å": 0.24, "wavenumbers_cm-1": "50 60 61 65 67 81 87 101 119 152 166 189 206 233 246 281 306 344 346 414 442 481 482 512 545 558 600 638 647 685 727 751 795 900 916 957 1053 1061 1086 1104 1133 1174 1188 1219 1247 1394 3043 3380"}}, "notes": ["Whatever has over nine atoms other than H is in a wider cell than the rest. Each energy is taken against its own cell's clean slab."], "run_times": ["a search for a fragment's poses with the learned potential PET-MAD (165 atoms): 1,698 s on 16 vCPUs (AMD EPYC).", "a search for a step's saddles with the learned potential PET-MAD (166 atoms): 9,195 s on 16 vCPUs (Intel Xeon).", "rev-vdW-DF2 search for a saddle and its ends in our DFT code, with the learned potential PET-MAD choosing the steps (166 atoms): 37,985 s on 16 vCPUs (Intel Xeon).", "rev-vdW-DF2 relaxation of a slab in our DFT code (150 atoms): 177 s on 16 vCPUs (AMD EPYC).", "a run of our DFT code that needed more memory, 2 runs (150 to 166 atoms): 257 to 556 s each on 16 vCPUs (AMD EPYC, Intel Xeon).", "rev-vdW-DF2 single point on a slab in our DFT code, with a search for lower electronic states, 2 runs (150 to 166 atoms): 979 to 2,234 s each on 32 vCPUs (AMD EPYC, Intel Xeon).", "r²SCAN+rVV10 single point on a slab in our DFT code, with a search for lower electronic states, 2 runs (150 to 166 atoms): 796 to 1,594 s each on 16 vCPUs (AMD EPYC, Intel Xeon).", "optB88-vdW single point on a slab in our DFT code, with a search for lower electronic states, 2 runs (150 to 166 atoms): 234 to 508 s each on 16 vCPUs (AMD EPYC, Intel Xeon).", "RPBE single point on a slab in our DFT code, with a search for lower electronic states, 2 runs (150 to 166 atoms): 158 to 466 s each on 16 vCPUs (AMD EPYC, Intel Xeon).", "rev-vdW-DF2 single point on a slab in our DFT code, with a search for lower electronic states (150 atoms): 92 s on 16 vCPUs (AMD EPYC).", "searches for saddles and their ends with a learned potential, and not DFT (166 atoms): 13 s on one shared H100.", "rev-vdW-DF2 force constants of an adsorbate by finite differences in our DFT code, 3 runs (166 atoms): 2,431 to 7,643 s each on 16 vCPUs (AMD EPYC, Intel Xeon)."]}